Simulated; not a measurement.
{"formula": "C18H20CuN2O4", "space_group": "P-1", "property": "refractive index and optical absorption", "method": {"name": "r²SCAN+rVV10 by independent particles, moved to HSE06's gap, without excitons, local fields, phonons or spin–orbit coupling", "program": "dft", "known_error": "We have no test on magnets, and in our tests on 54 other crystals with direct gaps over 1.2 eV, it missed the refractive index measured below the gap by 3% on average."}, "notes": ["In a magnet one shift for all transitions is crude, and those within an ion's own shell, which colour many such crystals, are missing. Local fields, which are strong in a molecule or a molecular ion, would lower the index most along its bonds, and can halve the birefringence, though they hardly changed a carbonate's.", "The onsets share the error of HSE06's gap. In our tests on nine magnetic oxides of copper, HSE06's gap was always wider than the measured one, by 1.4 eV on average.", "Coordinates of k are in the reciprocal axes of the conventional cell.", "The remaining notes are on the crystal's structure and ground state.", "r²SCAN binds monovalent Cu in oxides too weakly against divalent Cu and the metal, by about 0.1 eV for each Cu atom in our test against measurement. So it makes Cu₂O unstable against CuO and Cu, though the real one is stable.", "Without a U, the gap in r²SCAN+rVV10 of a compound with moments on an open d shell can be several times too narrow.", "r²SCAN+rVV10 can choose the wrong magnetic order, or give one to a crystal that really has none."], "caution": "The crystal's structure or ground state is in some doubt; see the notes after the results.", "structure": {"cell": {"a": 6.2, "b": 7.882, "c": 8.506, "alpha": 71.92, "beta": 79.29, "gamma": 86.71}, "sites": [["N", "2i", 0.216, 0.9023, 0.8538], ["H", "2i", 0.0157, 0.5367, 0.3408], ["H", "2i", 0.0694, 0.5661, 0.1232], ["H", "2i", 0.0383, 1.0128, 0.6987], ["H", "2i", 0.0851, 0.62, 0.7378], ["H", "2i", 0.2389, 0.3504, 0.0387], ["H", "2i", 0.2756, 0.176, 0.2649], ["H", "2i", 0.3159, 0.7962, 0.4442], ["H", "2i", 0.3326, 0.3658, 0.5265], ["H", "2i", 0.4427, 0.3575, 0.2474], ["H", "2i", 0.4892, 0.1424, 0.3832], ["Cu", "1a", 0, 0, 0], ["C", "2i", 0.0544, 0.4777, 0.763], ["C", "2i", 0.2614, 0.3708, 0.7819], ["C", "2i", 0.3364, 0.8168, 0.1857], ["C", "2i", 0.3372, 0.317, 0.9333], ["C", "2i", 0.3888, 0.3272, 0.646], ["C", "2i", 0.4035, 0.8257, 0.8783], ["C", "2i", 0.4151, 0.7628, 0.3385], ["C", "2i", 0.4423, 0.2142, 0.2635], ["C", "2i", 0.4643, 0.7761, 0.0443], ["O", "2i", 0.1492, 0.9037, 0.1822], ["O", "2i", 0.173, 0.9389, 0.6922]], "relaxed_in": "r²SCAN+rVV10", "starting_structure": "a measured one from the Crystallography Open Database"}, "values": {"refractive_index_at_long_wavelengths": 1.81, "electronic_permittivity": 3.27, "refractive_index_at_589_nm": 1.86, "refractive_index_at_589_nm_by_polarisation": {"at 32° from b": 1.54, "at 39° from c": 1.88, "at 41° from a": 2.11}, "birefringence_at_long_wavelengths": 0.504, "birefringence_at_589_nm": 0.571, "abbe_number": 20, "onset_of_direct_absorption_at_1_per_μm_eV": 4.15, "onset_above_band_gap_eV": 1.02, "onset_of_direct_absorption_at_10_per_μm_eV": 4.23, "direct_absorption_at_589_nm_per_μm": 0, "efficiency_of_an_ideal_solar_cell_0.5_μm_thick_by_direct_absorption_percent": 0.3}, "ground_state": {"method": "r²SCAN+rVV10", "program": "dft", "energy_above_hull_meV_per_atom": 229, "magnetic_order": "ferromagnetic", "kind_of_order_is_decided_in_this_method": false}, "notes_on_the_results": {"notes": ["Every transition is moved up by 1.58 eV, which makes the least direct gap 3.19 eV, as in HSE06. The band gap in HSE06 is 3.14 eV, and without phonons nothing is absorbed between the two.", "The transition across r²SCAN+rVV10's least direct gap, at the zone-boundary point k = (0, 0.5, 0.5), is forbidden or nearly so: its Kane energy 2|p|²/m is under 0.01 eV. The first transition at that point whose mean Kane energy is 1 eV or more lies 1.30 eV higher.", "Direct absorption that is under 1 per μm, but can still matter in a thick piece, begins at the least direct gap of 3.19 eV.", "Some polarisation reaches 1 per μm at 4.14 eV, and at 4.29 eV all of them do, a spread of 0.15 eV. The first polarisation lies at 15° from c and the last at 43° from a, 88° apart.", "Up to 10 eV, the mean ε₂, smoothed by 0.1 eV, has peaks of 3.2 at 4.6 eV, 5.2 at 5.3 eV, 2.8 at 6.4 eV and 1.3 at 7.9 eV.", "Sunlight (AM1.5G) offers 1.2 mA/cm² above the band gap of 3.14 eV, of which a film 500 nm thick on a mirror, with no reflection at its front, absorbs 0.1 by direct transitions. With only the radiative loss of a perfect absorber with that gap, a film's efficiency would be 0.3%.", "The remaining notes are on the crystal's structure and ground state.", "The magnetic order is undecided, since the lowest states are too close to rank with confidence.", "The gap depends on the order: in r²SCAN+rVV10 and on the same k-points, another state, with opposed spins and no net moment, has a gap that is 0.06 eV wider."]}, "run_times": {"this_property": ["HSE06 single point with band energies (45 atoms, 24 k-points, bands at 4 k-points, spin-polarised): 45 s on 16 vCPUs (AMD EPYC).", "r²SCAN+rVV10 single point with independent-particle optics (45 atoms, 120 k-points, 60-point k-mesh for the optics, 174 bands, k·p interpolation between the k-points, spin-polarised): 90 s on 16 vCPUs (AMD EPYC).", "r²SCAN+rVV10 single point with independent-particle optics (45 atoms, 120 k-points, 1 k-point for the optics, 57 empty bands, spin-polarised): 76 s on 16 vCPUs (AMD EPYC).", "Together these used 56 vCPU-minutes."]}}